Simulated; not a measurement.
{"formula": "CsPbPSe4", "space_group": "Pnma", "property": "band gap under pressure", "method": {"name": "r²SCAN+rVV10, from cells of slightly less and more volume with the shape and atoms relaxed, at 0 K", "program": "dft", "known_error": "In our tests of r²SCAN on nine mostly stiff crystals without moments, the gap's dE/d ln V was on average 1.0 eV from the measured one and its dE/dP 7 meV per GPa, though a soft crystal's error per GPa can be many times that."}, "notes": ["The slopes leave out spin–orbit coupling, which can change them.", "The remaining notes are on the crystal's structure and ground state.", "With spin–orbit coupling a gap in r²SCAN+rVV10 is usually too narrow, so it needn't be nearer the real one than the gap without."], "caution": "Some of these results are doubtful; see the notes after them.", "structure": {"cell": {"a": 18.29, "b": 7.077, "c": 6.723}, "sites": [["Cs", "4c", 0.2116, 0.25, 0.0106], ["Pb", "4c", 0.4798, 0.25, 0.7861], ["P", "4c", 0.4077, 0.25, 0.2789], ["Se", "4c", 0.0251, 0.25, 0.1444], ["Se", "4c", 0.3372, 0.25, 0.5432], ["Se", "8d", 0.114, 0.499, 0.5921]], "relaxed_in": "r²SCAN+rVV10", "starting_structure": "a calculated one from the Materials Project"}, "values": {"gap_slope_with_pressure_meV_per_GPa": -81.1, "gap_slope_with_log_volume_eV": 1.49, "least_direct_gap_slope_with_log_volume_eV": 1.98, "hydrostatic_bulk_modulus_GPa": 18.4}, "ground_state": {"method": "r²SCAN+rVV10", "program": "dft", "energy_above_hull_meV_per_atom": 0, "band_gap_eV": 1.91, "band_gap_with_spin_orbit_eV": 1.77, "magnetic_order": "none"}, "notes_on_the_results": {"notes": ["With 2% less and more volume (steps of 0.02 in ln V), and the shape and atoms relaxed, the pressure changes by +0.38 and −0.35 GPa, which is a bulk modulus of 18.4 GPa. Each 1% of volume changes a by 0.23%, b by 0.23% and c by 0.55%.", "The r²SCAN+rVV10 gap changes by −29 meV when squeezed and by +31 meV when stretched, so dE/d ln V is 1.49 eV and dE/dP is −81.1 meV per GPa.", "The least direct gap changes by −42 meV when squeezed and by +38 meV when stretched, so its dE/d ln V is 1.98 eV and its dE/dP is −108.0 meV per GPa.", "In this method a strain lowers the structure's energy, so it is mechanically unstable, and these results are for it with its symmetry kept.", "The remaining notes are on the crystal's structure and ground state.", "The ground state's band edges weren't searched for again with spin–orbit coupling, so its gap with that may be too wide.", "Spin–orbit coupling narrows the gap in r²SCAN+rVV10 little, if at all. In our tests on such compounds of Pb, Bi or Po, that gap was typically 20 to 30% narrower than HSE06's, which may itself be too wide."]}, "run_times": {"this_property": ["r²SCAN+rVV10 relaxation in a fixed cell, 8 runs (28 atoms, 50 k-points): from 11 s (1 step) to 98 s (4 steps) on 16 vCPUs, summing to 7.3 min.", "r²SCAN+rVV10 single point with band energies, 3 runs (28 atoms, 12 k-points): from 26 s (bands at 26 k-points) to 33 s (bands at 34 k-points) on 16 vCPUs (Intel Xeon), summing to 86 s.", "Together these used 2.3 vCPU-hours."]}}